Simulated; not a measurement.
{"formula": "Cu5Sn2Te7", "space_group": "C2", "property": "surface energy and work function", "of": {"face": "(0 0 1)", "termination": "half a plane of Cu, with Te at 0.52 Å beneath it as cut"}, "method": {"name": "r²SCAN+rVV10 on a slab", "program": "dft", "known_error": "In our r²SCAN tests, work functions were 0.2 eV too low on average and up to 0.7 (37 faces of 16 crystals), and five elements' mean surface energies within 21% of measurement; compounds' are untested."}, "notes": ["The surface stress is rough: in our test on one face of a metal, it went from 0.8 to 1.9 N/m with the mesh and the thickness.", "The cut leaves half of one plane on each side, and a face that ends in a whole plane can have very different values.", "The cut breaks 9.8 Cu–Te (2.55 Å) bonds per nm², for the two new faces together.", "The slab is bare and stoichiometric. A learned potential (PET-OMat) chose its cut and starting positions, from which r²SCAN+rVV10 relaxed it. A reconstruction may have been missed, and no other thickness was tried.", "The values leave out spin–orbit coupling."], "caution": "Some of these results are doubtful; see the notes after them.", "structure": {"cell": {"a": 13.514, "b": 6.038, "c": 9.554, "beta": 98.12}, "sites": [["Cu", "2a", 0, 0, 0], ["Cu", "4c", 0.1458, 0.0044, 0.4257], ["Cu", "4c", 0.2145, 0.5006, 0.1419], ["Sn", "4c", 0.0739, 0.4892, 0.7233], ["Te", "2b", 0, 0.7851, 0.5], ["Te", "4c", 0.0832, 0.2317, 0.2074], ["Te", "4c", 0.1482, 0.7694, 0.9451], ["Te", "4c", 0.2249, 0.2293, 0.6378]], "relaxed_in": "r²SCAN+rVV10", "starting_structure": "a calculated one from the Materials Project", "slab": {"atoms": 56, "thickness_A": 18.9, "surface_cell": {"a": 6.04, "b": 13.51, "gamma": 90.0}}}, "values": {"surface_energy_J_per_m2": 0.57, "work_function_eV": 5.05, "tensile_surface_stress_averaged_over_directions_N_per_m": 0.1, "outer_atoms_move_out_from_slab_middle_A": {"Cu": -1.87}}, "ground_state": {"method": "r²SCAN+rVV10", "program": "dft", "energy_above_hull_meV_per_atom": 0, "magnetic_order": "none"}, "notes_on_the_results": {"notes": ["Relaxing forms new Cu–Cu bonds of 2.45 Å.", "It moves Cu atoms by up to 2.5 Å, so the values are of a face that has rearranged, and may no longer end as it was cut.", "Another cut of this face gives 0.57 J/m², as the mean of its two sides."]}, "run_times": {"this_property": ["The learned potential PET-OMat, first guess at the structure, which DFT may not use (14 atoms): 19 s on 4 vCPUs (Intel Xeon).", "The learned potential PET-OMat, screening and relaxations of candidate slabs, 3 runs (at most 112 atoms): from 1.7 min (1 face) to 13 min (19 faces) on 16 vCPUs (AMD EPYC), summing to 17 min.", "r²SCAN+rVV10 relaxation in a fixed cell (42 atoms, 15 k-points, cell with vacuum, 5 steps): 1.9 min on 16 vCPUs (AMD EPYC).", "r²SCAN+rVV10 single point (42 atoms, 32 k-points, cell with vacuum): 7 s on one H100 GPU.", "r²SCAN+rVV10 single point (14 atoms, 608 k-points): 7.6 min on 4 vCPUs (Intel Xeon Platinum 8375C).", "r²SCAN+rVV10 relaxation in a fixed cell, 4 runs (cell with vacuum): from 75 s (28 atoms, 24 k-points, 6 steps) to 2.2 min (56 atoms, 18 k-points, 5 steps) on 16 vCPUs (AMD EPYC), summing to 6.3 min.", "r²SCAN+rVV10 single point, 7 runs: from 36 s (28 atoms, 54 k-points, cell with vacuum) to 2.3 min (56 atoms, 36 k-points, cell with vacuum) on 16 vCPUs (AMD EPYC), summing to 11 min.", "Together these used 10 vCPU-hours and 7 s of an H100.", "These runs were for 5 cuts of its faces together."]}}